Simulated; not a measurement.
{"formula": "Rb2Tl3Br5", "space_group": "C2/m", "property": "refractive index and optical absorption", "method": {"name": "r²SCAN+rVV10 by independent particles, moved to HSE06's gap, without excitons, local fields, phonons or spin–orbit coupling", "program": "dft", "known_error": "In our tests on 54 crystals with direct gaps over 1.2 eV, it missed the refractive index measured below the gap by 3% on average, while Abbe numbers were about a quarter too high, and absorption near the edge was often only half the measured."}, "notes": ["If p, d or f levels of Tl form a band edge, spin–orbit coupling mixes them, which can brighten a weak or forbidden transition, though not one that parity forbids, and can shrink the spread between polarisations.", "The onsets share the error of HSE06's gap. In our tests on ten halides of Tl or Pb, HSE06 without spin–orbit coupling missed the measured gap by 0.3 eV on average, either way.", "In our tests on five halides of Tl or Pb, HSE06's gap with the coupling was 0.4 to 1.0 eV narrower than the measured one.", "Coordinates of k are in the reciprocal axes of the conventional cell.", "The remaining notes are on the crystal's structure and ground state.", "Without spin–orbit coupling, the gap in r²SCAN+rVV10 of a halide of Tl or Pb is typically about 10% too narrow.", "With spin–orbit coupling a gap in r²SCAN+rVV10 is usually too narrow, so it needn't be nearer the real one than the gap without."], "caution": "Some of these results are doubtful; see the notes after them.", "values": {"refractive_index_at_long_wavelengths": 1.94, "electronic_permittivity": 3.78, "refractive_index_at_589_nm": 2.02, "refractive_index_at_589_nm_by_polarisation": {"along b": 1.94, "nearly perpendicular to the ab plane": 2.03, "at 4° from a": 2.07}, "birefringence_at_long_wavelengths": 0.115, "birefringence_at_589_nm": 0.135, "abbe_number": 17, "onset_of_direct_absorption_at_1_per_μm_eV": 3.55, "onset_above_band_gap_eV": 0.2, "onset_of_direct_absorption_at_10_per_μm_eV": 4.22, "direct_absorption_at_589_nm_per_μm": 0, "efficiency_of_an_ideal_solar_cell_0.5_μm_thick_by_direct_absorption_percent": 1.0}, "structure": {"cell": {"a": 17.311, "b": 4.462, "c": 12.097, "beta": 126.74}, "sites": [["Rb", "4i", 0.1652, 0, 0.7649], ["Tl", "2a", 0, 0, 0], ["Tl", "4i", 0.3885, 0, 0.634], ["Br", "2d", 0, 0.5, 0.5], ["Br", "4i", 0.2133, 0, 0.3025], ["Br", "4i", 0.3947, 0, 0.0761]], "relaxed_in": "r²SCAN+rVV10", "starting_structure": "a calculated one from the Alexandria database"}, "ground_state": {"method": "r²SCAN+rVV10", "program": "dft", "energy_above_hull_meV_per_atom": 51, "magnetic_order": "none"}, "notes_on_the_results": {"notes": ["Every transition is moved up by 0.55 eV, which makes the least direct gap 3.49 eV, as in HSE06. The band gap in HSE06 is 3.36 eV, and without phonons nothing is absorbed between the two.", "The transition across r²SCAN+rVV10's least direct gap, at the zone-boundary point k = (0.5, 0.5, 0), is weak: its Kane energy 2|p|²/m is 0.20 eV, as a mean over polarisations. The first transition at that point whose mean Kane energy is 1 eV or more lies 2.18 eV higher.", "Some polarisation reaches 1 per μm at 3.51 eV, and at 3.88 eV all of them do, a spread of 0.38 eV. The first polarisation lies along b and the last at 9° from a, 90° apart.", "Up to 10 eV, the mean ε₂, smoothed by 0.1 eV, has a peak of 6.2 at 5.8 eV.", "Spin–orbit coupling, which is left out, narrows the least direct gap by 0.18 eV, and may move the onsets by as much."]}, "run_times": {"this_property": ["HSE06 single point with band energies (10 atoms, 30 k-points, bands at 6 k-points): 20 s on 16 vCPUs (Intel Xeon).", "r²SCAN+rVV10 single point with independent-particle optics (10 atoms, 54 k-points, 110 bands, k·p interpolation between the k-points): 99 s on 4 vCPUs (Intel Xeon).", "r²SCAN+rVV10 single point with independent-particle optics (10 atoms, 54 k-points, 1 k-point for the optics, 26 empty bands): 58 s on 4 vCPUs (Intel Xeon).", "Together these used 16 vCPU-minutes."]}}